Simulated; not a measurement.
{"property": "hyperfine couplings of a paramagnetic defect, as ESR and ENDOR would see them", "host": "zinc-blende GaAs", "formula": "GaAs", "defect": "a vacancy of As next to a vacancy of Ga", "symbol": "v_As–v_Ga", "charge": -1, "spin_S": "1/2", "method": "Every coupling is calculated by DFT, and not measured, in the plane-wave PAW program VASP 6.6.1 (a patched build), with the tensors as in Szász, Hornos, Marsman and Gali (Phys. Rev. B 88, 075202). Each is under its method's name: the screened hybrid HSE06; DD-PBE0, an unscreened hybrid with a share of 1/ε∞ = 0.086 of exact exchange (with ε∞ from r²SCAN in our DFT code); the meta-GGA r²SCAN; or the GGA PBEsol. With less exact exchange a trapped carrier tends to spread further. The cell has 216 sites, on r²SCAN's lattice from our DFT code, with one mean-value k-point, a cutoff of 280 eV and the PAW files As_GW and Ga_GW. The starting structure and the spin came from an earlier search over sites, shapes and spins, in r²SCAN and HSE06 in our DFT code. HSE06 relaxed it at that spin, aiming at forces under 0.05 eV/Å. Each method was then made self-consistent at that one structure and spin, from HSE06's orbitals. To show the one k-point's error, which is probably smaller in the hybrids, PBEsol was also run on a 2×2×2 Monkhorst–Pack mesh. It leaves out the frozen core's polarisation at As and Ga. No quadrupole coupling is given for Ga, as the field gradient there depends too much on the PAW file or on spin–orbit coupling. The calculation is scalar-relativistic, with no spin–orbit coupling, and so has no g shift and no orbital term. It has no vibrations either. Nuclear spins, moments and abundances are from EasySpin's table, after Stone (IAEA INDC(NDS)-0658 and 0650).", "lab_check": "For nuclei other than transition-metal guests' own, the method passed its check against 73 measured couplings of 45 centres: HSE06's median error in a coupling's size was 7%, with 65 within 30%. DD-PBE0's was 7%, r²SCAN's 10% and PBEsol's 19%. HSE06's median error in 16 measured quadrupole couplings' sizes was 8%, and 58 of 71 centres had the point group of their source's model. Signs weren't checked, and many of the measured values were read from abstracts or from others' tables. Another 8 measured centres have no finished calculation.", "known_error": "In tests in HSE06 on a few centres, the largest coupling of the atom with the most spin changed by up to 7% in a cell twice as large (5 centres, in SiC, AlN, Si₃N₄ and HfO₂), by up to 3% with a higher cutoff and finer grids (9 centres), and by under 1% when relaxed further (10). In the first two of those tests, weaker couplings changed by up to 11% and 6%. All of those were at the Γ point. For five more centres in smaller cells of InGaZnO₄, In₂O₃ and ZnO, three of them at a mean-value point, the higher cutoff and finer grids changed none by over 4%. In narrower gaps the spin reaches further, and the errors are larger: for Se⁺ in Si, in PBEsol, 512 sites on a mesh changed the nearest Si's coupling by about 20%, and a weaker one by over a factor of two. Each PAW file was tested on a few small radicals or free ions, against all-electron X2C in PySCF in the same functional, with the coupling's operator by our own code. Each isotope below has VASP's error in a for the worst test with s-like spin, and for the worst with pure p or d spin, whose a comes from polarisation alone, where there was such a test. Those errors are percentages of the all-electron HSE06 value, and a positive one lies on the side away from zero. With p or d spin, much of r²SCAN's and PBEsol's difference from HSE06 in a is this error in the core's treatment, so b and the atoms' spins compare the functionals more fairly. The field gradients weren't tested in that way. Quadrupole couplings of B, Zn, Ga, Ge and In may be somewhat off. Searching 61 defects again, with three times the random moves, found a lower state at 7 of their 183 stable charges (4%).", "definitions": "Couplings are for H = S·A·I, with the state's whole spin S, and include the sign of the isotope's magnetic moment. The isotropic part a is the contact term. The axial part b is half of the dipolar principal value of largest size, so an axial tensor has a + 2b along its axis and a − b across it. At g = 2, 28.0 MHz splits a line by 1 mT. Vzz is the electric field gradient's principal value of largest size, and η is |Vxx − Vyy|/|Vzz|. In the methods other than HSE06, b and Vzz are from the principal values whose axes lie nearest to HSE06's. An atom's spin is the net spin, in electrons, of all the space that is nearer to it than to any other atom, so a vacancy's is shared among its neighbours. The parts by angular momentum are those within its PAW sphere, which misses much of a diffuse orbital and can take in some of a neighbour's. Places are in Å from the defect's middle. They and the axes are in the Cartesian frame of the primitive cell below. A small v is a vacancy.", "notes": ["In the search this charge was never the lowest, at any Fermi level in the gap, so it would be seen only out of equilibrium, as after light or irradiation.", "Another structure, with the spin shared otherwise, is about as low in HSE06."], "structure_in_HSE06": {"in_words": "A 4-fold site of Ga is empty. A 4-fold site of As is empty. The two empty sites are 2.45 Å apart.", "atoms_as_element_x_y_z_spin": ["As -1.95 -0.54 1.93 0.00", "As -1.94 1.94 -0.53 0.01", "As 0.54 1.95 1.93 0.01", "Ga 2.08 0.67 -2.09 0.44", "Ga -0.93 -2.30 -2.34 0.09", "Ga 2.36 -2.33 0.96 0.09"]}, "spin_on_all_atoms_by_element": {"HSE06": {"As": 0.27, "Ga": 0.73}, "DD-PBE0": {"As": 0.29, "Ga": 0.71}, "r²SCAN": {"As": 0.28, "Ga": 0.72}, "PBEsol": {"As": 0.31, "Ga": 0.69}, "PBEsol on the mesh": {"As": 0.3, "Ga": 0.7}}, "isotopes": {"⁶⁹Ga": {"I": "3/2", "γ/2π_MHz/T": 10.248, "Q_barn": 0.171, "natural_abundance_percent": 60.108, "tests_on_radicals": {"with s-like spin": {"all_electron_a_in_HSE06_MHz": 1783, "VASP's_error_percent": {"HSE06": 1, "r²SCAN": -4, "PBEsol": 1}}, "with pure p spin": {"all_electron_a_in_HSE06_MHz": -310, "VASP's_error_percent": {"HSE06": 6, "r²SCAN": 39, "PBEsol": 2}}, "VASP's_error_in_b_in_HSE06_percent": 3}}, "⁷⁵As": {"I": "3/2", "γ/2π_MHz/T": 7.315, "Q_barn": 0.314, "natural_abundance_percent": 100.0, "tests_on_radicals": {"with s-like spin": {"all_electron_a_in_HSE06_MHz": 1127, "VASP's_error_percent": {"HSE06": 2, "r²SCAN": -3, "PBEsol": 3}}, "with pure p spin": {"all_electron_a_in_HSE06_MHz": -25.0, "VASP's_error_percent": {"HSE06": 43, "r²SCAN": 218, "PBEsol": -30}}, "VASP's_error_in_b_in_HSE06_percent": 1}}}, "about_the_shells": "No symmetry was imposed on the runs. The approximate point group has those of the crystal's operations that keep the nearby atoms within 0.07 Å (0.2 Å in a flexible network, if its bonds match), and the main spins and their couplings within 15%, in HSE06 or on a mesh if one was run. Spins and tensors are averaged over it, since the supercell and its k-point often have less symmetry than the defect. Where they split like nuclei by more than that, the group found is too low. A shell is the nuclei of one element that lie about as far from the defect's middle and whose principal values match within about 5% of the largest, by symmetry or by chance. Its values are their mean, and its place, neighbours and axis are those of one of them. Only the defect's own atoms, those with the most spin and the most strongly coupled are given, and none that lies nearly as close to the defect's image in the next cell. The values are for one frozen structure, whose spin can be gathered on fewer atoms than ESR finds. A real centre that hops or tunnels between like distortions shows their average, and one on another of the host's sites may differ.", "approximate_point_group": "Cs", "shells": [{"nucleus": "⁶⁹Ga", "count": 1, "role": "the one with the most spin in HSE06", "place_Å": "2.08 0.67 -2.09", "neighbours": "3 As at 2.47 Å", "spin_on_each_atom": {"HSE06": 0.439, "DD-PBE0": 0.393, "r²SCAN": 0.419, "PBEsol": 0.352, "PBEsol on the mesh": 0.355}, "spin_in_its_sphere_in_HSE06": {"s": 0.074, "p": 0.185, "d": 0.001}, "isotropic_a_MHz": {"HSE06": 1133, "DD-PBE0": 956, "r²SCAN": 1047, "PBEsol": 806, "PBEsol on the mesh": 814}, "axial_b_MHz": {"HSE06": 75.8, "DD-PBE0": 69.0, "r²SCAN": 75.9, "PBEsol": 61.1, "PBEsol on the mesh": 61.9}, "principal_values_in_HSE06_MHz": [1284, 1058, 1056], "axis_of_b_in_HSE06": "0.56 0.62 -0.56"}, {"nucleus": "⁷⁵As", "count": 1, "place_Å": "3.53 -0.70 -3.54", "from_the_nearest_atom_with_the_most_spin_Å": 2.47, "neighbours": "4 Ga at 2.45 to 2.47 Å", "spin_on_each_atom": {"HSE06": 0.056, "DD-PBE0": 0.054, "r²SCAN": 0.054, "PBEsol": 0.05, "PBEsol on the mesh": 0.051}, "spin_in_its_sphere_in_HSE06": {"s": 0.003, "p": 0.023, "d": 0.002}, "isotropic_a_MHz": {"HSE06": 71.0, "DD-PBE0": 55.4, "r²SCAN": 72.8, "PBEsol": 45.4, "PBEsol on the mesh": 41.4}, "axial_b_MHz": {"HSE06": 17.2, "DD-PBE0": 16.7, "r²SCAN": 17.7, "PBEsol": 15.4, "PBEsol on the mesh": 15.9}, "principal_values_in_HSE06_MHz": [105, 55.9, 51.6], "axis_of_b_in_HSE06": "-0.63 0.45 0.63", "quadrupole_coupling_eQVzz/h_MHz": {"HSE06": -16.6, "DD-PBE0": -17.9, "r²SCAN": -17.4, "PBEsol": -18.5, "PBEsol on the mesh": -16.8}, "η_in_HSE06": 0.71}, {"nucleus": "⁶⁹Ga", "count": 1, "place_Å": "4.96 0.72 -4.96", "from_the_nearest_atom_with_the_most_spin_Å": 4.07, "neighbours": "4 As at 2.45 to 2.47 Å", "spin_on_each_atom": {"HSE06": 0.022, "DD-PBE0": 0.021, "r²SCAN": 0.021, "PBEsol": 0.02, "PBEsol on the mesh": 0.02}, "spin_in_its_sphere_in_HSE06": {"s": 0.006, "p": 0.011, "d": 0.003}, "isotropic_a_MHz": {"HSE06": 86.2, "DD-PBE0": 79.5, "r²SCAN": 82.1, "PBEsol": 73.4, "PBEsol on the mesh": 68.7}, "axial_b_MHz": {"HSE06": 5.47, "DD-PBE0": 5.07, "r²SCAN": 5.72, "PBEsol": 4.48, "PBEsol on the mesh": 4.55}, "principal_values_in_HSE06_MHz": [97.2, 81.6, 79.9], "axis_of_b_in_HSE06": "0.47 0.75 -0.47"}, {"nucleus": "⁶⁹Ga", "count": 2, "place_Å": "4.93 3.52 -2.11", "from_the_nearest_atom_with_the_most_spin_Å": 4.03, "neighbours": "4 As at 2.46 Å", "spin_on_each_atom": {"HSE06": 0.019, "DD-PBE0": 0.018, "r²SCAN": 0.018, "PBEsol": 0.017, "PBEsol on the mesh": 0.017}, "spin_in_its_sphere_in_HSE06": {"s": 0.005, "p": 0.009, "d": 0.003}, "isotropic_a_MHz": {"HSE06": 78.5, "DD-PBE0": 72.5, "r²SCAN": 76.1, "PBEsol": 66.2, "PBEsol on the mesh": 68.0}, "axial_b_MHz": {"HSE06": 4.59, "DD-PBE0": 4.38, "r²SCAN": 4.9, "PBEsol": 4.0, "PBEsol on the mesh": 3.95}, "principal_values_in_HSE06_MHz": [87.7, 74.7, 73.2], "axis_of_b_in_HSE06": "-0.46 -0.48 0.75"}, {"nucleus": "⁷⁵As", "count": 2, "place_Å": "0.68 2.13 -3.49", "from_the_nearest_atom_with_the_most_spin_Å": 2.47, "neighbours": "4 Ga at 2.44 to 2.49 Å", "spin_on_each_atom": {"HSE06": 0.042, "DD-PBE0": 0.04, "r²SCAN": 0.041, "PBEsol": 0.037, "PBEsol on the mesh": 0.037}, "spin_in_its_sphere_in_HSE06": {"s": 0.002, "p": 0.017, "d": 0.002}, "isotropic_a_MHz": {"HSE06": 42.8, "DD-PBE0": 32.1, "r²SCAN": 46.2, "PBEsol": 25.1, "PBEsol on the mesh": 25.2}, "axial_b_MHz": {"HSE06": 13.0, "DD-PBE0": 12.7, "r²SCAN": 13.2, "PBEsol": 11.5, "PBEsol on the mesh": 11.5}, "principal_values_in_HSE06_MHz": [68.8, 31.7, 28.0], "axis_of_b_in_HSE06": "0.39 -0.63 0.67", "quadrupole_coupling_eQVzz/h_MHz": {"HSE06": 31.9, "DD-PBE0": 33.6, "r²SCAN": 32.5, "PBEsol": 34.3, "PBEsol on the mesh": 34.1}, "η_in_HSE06": 1.0}, {"nucleus": "⁶⁹Ga", "count": 2, "place_Å": "-0.93 -2.30 -2.34", "from_the_nearest_atom_with_the_most_spin_Å": 4.24, "neighbours": "3 As at 2.40 to 2.41 Å", "spin_on_each_atom": {"HSE06": 0.088, "DD-PBE0": 0.093, "r²SCAN": 0.088, "PBEsol": 0.1, "PBEsol on the mesh": 0.101}, "spin_in_its_sphere_in_HSE06": {"s": 0.002, "p": 0.032, "d": 0.001}, "isotropic_a_MHz": {"HSE06": 20.6, "DD-PBE0": 22.8, "r²SCAN": 26.9, "PBEsol": 21.9, "PBEsol on the mesh": 21.1}, "axial_b_MHz": {"HSE06": 13.0, "DD-PBE0": 15.2, "r²SCAN": 14.4, "PBEsol": 16.9, "PBEsol on the mesh": 17.2}, "principal_values_in_HSE06_MHz": [46.6, 7.86, 7.51], "axis_of_b_in_HSE06": "0.57 0.55 0.61"}, {"nucleus": "⁷⁵As", "count": 1, "place_Å": "6.38 -0.71 -6.38", "from_the_nearest_atom_with_the_most_spin_Å": 6.22, "neighbours": "4 Ga at 2.45 to 2.46 Å", "spin_on_each_atom": {"HSE06": 0.015, "DD-PBE0": 0.015, "r²SCAN": 0.016, "PBEsol": 0.016, "PBEsol on the mesh": 0.016}, "spin_in_its_sphere_in_HSE06": {"s": 0.002, "p": 0.007}, "isotropic_a_MHz": {"HSE06": 36.6, "DD-PBE0": 35.2, "r²SCAN": 37.2, "PBEsol": 35.5, "PBEsol on the mesh": 33.4}, "axial_b_MHz": {"HSE06": 4.97, "DD-PBE0": 5.12, "r²SCAN": 5.42, "PBEsol": 5.05, "PBEsol on the mesh": 5.37}, "principal_values_in_HSE06_MHz": [46.5, 32.1, 31.2], "axis_of_b_in_HSE06": "-0.62 0.49 0.62", "quadrupole_coupling_eQVzz/h_MHz": {"PBEsol": -4.43, "PBEsol on the mesh": -2.99}, "η_in_HSE06": 0.51}, {"nucleus": "⁷⁵As", "count": 2, "place_Å": "0.71 4.95 -6.37", "from_the_nearest_atom_with_the_most_spin_Å": 6.21, "neighbours": "4 Ga at 2.45 to 2.46 Å", "spin_on_each_atom": {"HSE06": 0.013, "DD-PBE0": 0.014, "r²SCAN": 0.014, "PBEsol": 0.014, "PBEsol on the mesh": 0.014}, "spin_in_its_sphere_in_HSE06": {"s": 0.002, "p": 0.006}, "isotropic_a_MHz": {"HSE06": 30.2, "DD-PBE0": 28.4, "r²SCAN": 30.9, "PBEsol": 28.1, "PBEsol on the mesh": 29.9}, "axial_b_MHz": {"HSE06": 4.51, "DD-PBE0": 4.66, "r²SCAN": 4.88, "PBEsol": 4.53, "PBEsol on the mesh": 4.49}, "principal_values_in_HSE06_MHz": [39.2, 26.0, 25.3], "axis_of_b_in_HSE06": "0.50 -0.59 0.63", "quadrupole_coupling_eQVzz/h_MHz": {"HSE06": 6.25, "DD-PBE0": 7.33, "r²SCAN": 6.8, "PBEsol": 8.32, "PBEsol on the mesh": 7.71}, "η_in_HSE06": 0.63}], "agreement_between_methods": {"about": "Each is against HSE06. The overlap is 1 − Σ|s − s′|/Σ(|s| + |s′|) over all atoms, and is 1 where their spins are the same. The counts and the mean are over the shells above that have a principal value of 5 MHz or more in HSE06, and the mean is of the changes' sizes, in the principal value whose axis lies nearest to that of HSE06's largest.", "DD-PBE0": {"overlap_of_the_atoms'_spins": 0.95, "shells_with_the_same_sign_of_a": "8 of 8", "same_strongest_shell": true, "mean_change_in_the_largest_principal_value_percent": 10}, "r²SCAN": {"overlap_of_the_atoms'_spins": 0.97, "shells_with_the_same_sign_of_a": "8 of 8", "same_strongest_shell": true, "mean_change_in_the_largest_principal_value_percent": 6}, "PBEsol": {"overlap_of_the_atoms'_spins": 0.89, "shells_with_the_same_sign_of_a": "8 of 8", "same_strongest_shell": true, "mean_change_in_the_largest_principal_value_percent": 18}}, "host_crystal": {"space_group": "F-43m", "primitive_cell_Å": ["2.8340 -2.8341 0.0000", "-2.8340 0.0000 -2.8340", "2.8340 2.8341 0.0000"], "supercell_matrix": [[3, 6, 3], [3, 0, 3], [3, 0, -3]], "nearest_image_Å": 17}, "run_times": ["a rough start in PBEsol or PBEsol+U, an HSE06 relaxation, and the couplings in HSE06 and then in the three other methods, and in PBEsol on a mesh, in VASP (214 atoms): 5,489 s on 32 vCPUs (AMD EPYC)."]}